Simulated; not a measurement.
{"material": "amorphous SiO₂/largely crystalline HfO₂ with an oxide layer of 75% Sr and 25% Y", "family": "dipole layers between amorphous silica and largely crystalline hafnia", "design": {"dopant": "Y", "codopant": "Sr", "share": 75}, "added_cations_1e14_per_cm2": {"Sr": 5.44, "Y": 1.81}, "method": "Learned potentials made this structure. NEP89 quenched the two films, and PET-MAD relaxed them, and then, with every mass set to 25 u, melted the middle of the stack at 5000 K, held it at 3200 K for 4.5 ps, cooled it to 1400 K in 9 ps and then to 100 K, and relaxed it. r²SCAN at 500 eV (PAW, Γ point, dipole correction) then relaxed it for up to 12 steps, towards 0.12 eV/Å. Atoms tagged 0 stayed where the potentials put them, and those tagged 2 moved as one body. The undoped stacks' and crystalline oxides' values were calculated beforehand in the DFT code, with the same PAW files. A threshold shift is the vacuum step of a blank, which is the same stack with a layer of HfO₂, less this stack's.", "check_against_measurements": "This method missed its check: for six elements, differences between mean shifts were 0.32 V off, where 0.25 was allowed and predicting no change gives 0.44. That supports a large change's direction, and not its size. The other quantities are unchecked. Measured with Sr alone, in other stacks: the most negative of five caps of unknown dose (Kirsch et al., Applied Physics Letters, 2008), whose shifts were 0.25 to 0.6 V in size (Sivasubramani et al., VLSI Symposium 2007). Measured with Y alone, in other stacks: −0.14 V for 0.1 nm of its oxide, and −0.22 V for 0.7 nm (Zheng et al., IEEE Transactions on Electron Devices, 2022).", "limits": "There is no silicon channel, gate metal or fixed charge, and the layer was put at the interface by hand. The potentials have no explicit long-range electrostatics. PET-MAD's energies favour large dipoles more than r²SCAN's do, so it probably exaggerates differences between layers. The slab's free faces can set its gap. The melt's height is fixed by an assumed volume for each oxide, which the added thickness mostly repeats.", "note": "This is one small glass. Its step scatters from glass to glass by 0.6 to 1.2 V, depending on the layer, so only the mean of many is a prediction. A state's shares are as the DFT code divides it among the atoms, and another division would give other shares.", "zero_of_the_shifts": "The blank only adds HfO₂ to HfO₂, which should shift nothing, yet its vacuum step lies 0.26 ± 0.05 V from that of the stack with no layer, for an unknown cause. So the zero of these shifts is unsure by about that much, and those from the blank were mostly more negative than the measured ones.", "threshold_shift_of_all_cells_V": {"mean": -1.021, "standard_error": 0.069, "cells": 126, "mean_from_the_stack_with_no_layer": -0.76}, "r2SCAN": {"vacuum_step_hafnia_less_silica_eV": -0.794, "slab_gap_eV": 4.21, "highest_filled_state_shares": {"Si": 0.0, "O": 0.95, "Hf": 0.04, "Sr": 0.0, "Y": 0.0}, "lowest_empty_state_shares": {"Si": 0.06, "O": 0.6, "Hf": 0.07, "Sr": 0.26, "Y": 0.01}, "threshold_shift_V": -1.047, "largest_force_left_eV_per_angstrom": 0.119, "dopants": {"Sr": {"effective_coordination_number": 4.81, "oxygen_bond_angstrom": 2.48, "share_of_its_oxygens_on_Si": 0.67, "share_of_its_oxygens_on_Hf": 0.46}, "Y": {"effective_coordination_number": 6.07, "oxygen_bond_angstrom": 2.317, "share_of_its_oxygens_on_Si": 0.23, "share_of_its_oxygens_on_Hf": 0.85}}, "Si_O_Si_bridges": 42, "oxygens_on_one_Si": 12, "O_O_bonds": 0}, "structure_from_the_learned_potentials": {"cell_angstrom": [10.5, 10.5, 29.0], "elements": "Si O O O O Si Si O O O Si O Si O O Si Si O Si Si O O O O O O O Si O O Si O O O O O O O Si O Si Si O O Si O Si O O O O Si O O O O Si O O O Si O O Si O O Si O O Si Si Si O O O O Hf O O Hf Hf O O O O O Hf O O O O O Hf O O O Hf O O O O O O Hf O O Hf Hf Hf O O O O O Hf O O Hf Hf Hf O O Hf O O Hf O O O O Hf Hf O O Hf O Hf O Hf Hf O Hf Hf O O Sr Sr Y O Sr Sr O O Sr O O Y Sr O O O", "tags": "11111010010010001101010101001101001111001001101010010010000111100101101111211121121112111212112221221111212212122111111222222121212211222212222211111111111111111", "positions_angstrom": [[7.026, 4.279, 11.693], [8.874, 6.479, 13.362], [2.139, 8.402, 11.515], [9.301, 9.376, 14.189], [3.604, 4.812, 16.357], [1.683, 9.349, 5.83], [9.243, 6.775, 9.525], [3.358, 4.165, 8.425], [4.925, 0.256, 5.587], [8.577, 7.8, 10.668], [9.61, 0.079, 6.014], [5.833, 0.377, 8.054], [2.9, 1.869, 11.212], [0.012, 7.313, 8.706], [5.95, 8.423, 5.258], [5.747, 9.278, 8.324], [8.442, 2.485, 9.898], [1.516, 2.589, 11.068], [7.364, 8.308, 6.102], [5.167, 2.758, 13.174], [2.105, 6.207, 7.673], [1.541, 6.397, 12.905], [8.967, 1.576, 5.836], [0.667, 0.588, 14.71], [4.511, 8.769, 7.378], [5.612, 9.105, 9.89], [7.072, 8.589, 7.685], [4.584, 9.181, 5.784], [8.219, 1.193, 10.791], [2.84, 0.289, 11.498], [1.116, 0.447, 8.135], [3.808, 2.337, 12.419], [8.209, 4.13, 6.526], [3.106, 8.949, 5.106], [7.106, 5.904, 11.541], [0.334, 4.212, 12.496], [7.178, 3.508, 10.279], [2.594, 4.308, 13.968], [8.014, 2.541, 6.758], [8.266, 6.064, 8.426], [8.61, 6.568, 11.813], [0.682, 6.831, 7.301], [0.907, 7.991, 6.223], [0.354, 10.18, 12.225], [3.351, 3.678, 15.256], [1.533, 2.036, 8.12], [0.314, 9.776, 13.875], [8.243, 2.182, 8.33], [1.43, 4.945, 9.962], [2.145, 10.183, 7.142], [6.48, 2.259, 6.35], [1.545, 9.87, 11.157], [10.131, 0.107, 7.571], [10.202, 5.732, 6.645], [5.552, 4.069, 12.291], [7.892, 6.78, 5.933], [8.597, 5.654, 6.877], [3.987, 2.076, 7.16], [8.492, 9.428, 5.694], [9.605, 5.722, 10.769], [0.574, 3.936, 10.881], [3.708, 6.348, 9.785], [9.828, 3.255, 10.117], [5.31, 1.259, 6.791], [0.48, 10.253, 5.136], [3.689, 1.968, 9.767], [3.064, 2.584, 8.358], [1.16, 10.263, 9.626], [1.467, 8.657, 14.111], [2.675, 5.5, 8.993], [2.336, 7.786, 13.05], [1.198, 5.027, 13.628], [6.788, 8.749, 16.594], [3.72, 2.828, 19.894], [1.965, 9.4, 22.08], [1.681, 0.451, 18.123], [7.334, 9.556, 18.289], [0.205, 5.594, 20.301], [8.964, 9.4, 22.078], [3.422, 9.639, 18.341], [1.993, 6.962, 19.762], [3.716, 9.074, 23.892], [3.943, 8.005, 19.449], [2.7, 2.308, 15.754], [0.197, 0.312, 20.26], [1.961, 1.428, 21.878], [0.248, 4.325, 18.732], [1.78, 8.384, 18.245], [3.728, 5.532, 20.206], [5.464, 4.149, 22.078], [7.241, 2.787, 19.634], [8.965, 4.152, 22.082], [5.516, 6.719, 19.812], [0.256, 5.11, 14.942], [3.714, 1.381, 23.832], [0.213, 6.633, 23.843], [3.716, 0.013, 22.362], [9.287, 2.633, 15.119], [7.215, 6.632, 23.838], [1.966, 4.152, 22.077], [0.212, 2.858, 20.161], [7.278, 0.305, 20.18], [3.577, 0.305, 20.136], [5.501, 1.689, 19.651], [0.217, 3.822, 23.892], [7.254, 5.562, 20.201], [5.464, 7.928, 23.468], [0.214, 0.015, 22.363], [8.886, 4.425, 14.505], [7.213, 3.822, 23.894], [9.397, 2.968, 17.977], [0.214, 9.076, 23.891], [8.962, 1.428, 21.882], [1.832, 3.108, 18.149], [3.703, 4.299, 18.388], [5.394, 5.668, 18.127], [4.85, 3.213, 14.693], [8.954, 1.718, 19.706], [8.936, 6.9, 19.739], [8.964, 7.928, 23.469], [8.966, 6.68, 21.884], [3.716, 6.632, 23.84], [5.464, 2.677, 23.468], [5.462, 1.427, 21.882], [0.214, 1.382, 23.835], [1.962, 1.749, 19.782], [7.213, 9.073, 23.893], [3.882, 9.406, 16.501], [5.462, 6.675, 21.885], [7.059, 8.04, 19.587], [8.965, 2.677, 23.468], [1.964, 7.929, 23.472], [5.28, 2.928, 17.9], [9.155, 5.603, 18.239], [0.215, 5.267, 22.369], [5.466, 9.399, 22.076], [3.715, 5.266, 22.367], [7.215, 1.381, 23.839], [0.158, 9.497, 18.741], [7.215, 5.264, 22.366], [1.963, 6.68, 21.887], [1.965, 2.677, 23.464], [7.216, 0.015, 22.365], [3.714, 3.823, 23.892], [8.082, 3.722, 12.764], [8.755, 7.574, 15.692], [4.974, 0.967, 15.944], [0.574, 1.899, 16.327], [9.046, 0.321, 18.152], [8.704, 1.2, 13.187], [4.695, 7.254, 15.891], [3.862, 7.611, 13.476], [9.123, 8.303, 18.12], [4.99, 7.267, 11.292], [0.175, 8.057, 20.149], [5.484, 0.174, 18.266], [7.284, 4.302, 17.929], [5.867, 0.819, 10.702], [6.159, 1.504, 13.198], [7.664, 5.14, 15.829], [1.914, 5.594, 18.356]]}, "structure_after_r2SCAN": {"cell_angstrom": [10.5, 10.5, 29.0], "elements": "Si O O O O Si Si O O O Si O Si O O Si Si O Si Si O O O O O O O Si O O Si O O O O O O O Si O Si Si O O Si O Si O O O O Si O O O O Si O O O Si O O Si O O Si O O Si Si Si O O O O Hf O O Hf Hf O O O O O Hf O O O O O Hf O O O Hf O O O O O O Hf O O Hf Hf Hf O O O O O Hf O O Hf Hf Hf O O Hf O O Hf O O O O Hf Hf O O Hf O Hf O Hf Hf O Hf Hf O O Sr Sr Y O Sr Sr O O Sr O O Y Sr O O O", "tags": "11111010010010001101010101001101001111001001101010010010000111100101101111211121121112111212112221221111212212122111111222222121212211222212222211111111111111111", "positions_angstrom": [[6.945, 4.491, 11.558], [8.782, 6.728, 13.332], [1.897, 8.472, 11.491], [9.29, 9.71, 14.212], [3.401, 5.37, 16.086], [1.683, 9.349, 5.83], [9.214, 6.836, 9.506], [3.358, 4.165, 8.425], [4.925, 0.256, 5.587], [8.576, 7.942, 10.589], [9.61, 0.079, 6.014], [5.833, 0.377, 8.054], [2.854, 1.908, 11.221], [0.012, 7.313, 8.706], [5.95, 8.423, 5.258], [5.747, 9.278, 8.324], [8.418, 2.625, 9.87], [1.449, 2.578, 11.018], [7.364, 8.308, 6.102], [5.069, 3.028, 13.032], [2.105, 6.207, 7.673], [1.158, 6.672, 13.127], [8.967, 1.576, 5.836], [0.561, 1.068, 14.581], [4.511, 8.769, 7.378], [5.597, 9.138, 9.893], [7.072, 8.589, 7.685], [4.584, 9.181, 5.784], [8.148, 1.41, 10.85], [2.81, 0.325, 11.523], [1.116, 0.447, 8.135], [3.67, 2.472, 12.453], [8.209, 4.13, 6.526], [3.106, 8.949, 5.106], [7.017, 6.123, 11.492], [0.312, 4.312, 12.412], [7.222, 3.738, 10.162], [2.588, 4.601, 13.746], [8.014, 2.541, 6.758], [8.266, 6.064, 8.426], [8.545, 6.751, 11.77], [0.682, 6.831, 7.301], [0.907, 7.991, 6.223], [0.285, 10.438, 12.196], [3.366, 4.111, 15.098], [1.533, 2.036, 8.12], [0.281, 10.163, 13.867], [8.243, 2.182, 8.33], [1.425, 4.986, 9.958], [2.145, 10.183, 7.142], [6.48, 2.259, 6.35], [1.448, 9.989, 11.164], [10.131, 0.107, 7.571], [10.202, 5.732, 6.645], [5.41, 4.208, 11.972], [7.892, 6.78, 5.933], [8.597, 5.654, 6.877], [3.987, 2.076, 7.16], [8.492, 9.428, 5.694], [9.512, 5.821, 10.786], [0.573, 3.955, 10.835], [3.696, 6.366, 9.778], [9.824, 3.365, 10.024], [5.31, 1.259, 6.791], [0.48, 10.253, 5.136], [3.673, 1.984, 9.788], [3.064, 2.584, 8.358], [1.137, 10.313, 9.621], [1.459, 9.055, 14.095], [2.675, 5.5, 8.993], [2.098, 7.974, 13.053], [1.089, 5.144, 13.576], [6.525, 9.862, 16.247], [3.296, 3.751, 19.685], [1.583, 10.36, 21.827], [1.316, 1.339, 17.867], [6.986, 10.528, 18.054], [-0.158, 6.52, 20.012], [8.582, 10.36, 21.826], [3.062, 10.537, 18.096], [1.605, 7.869, 19.498], [3.334, 10.034, 23.64], [3.54, 8.944, 19.261], [2.729, 2.768, 15.67], [-0.159, 1.254, 20.013], [1.579, 2.387, 21.626], [-0.13, 5.244, 18.444], [1.392, 9.296, 18.027], [3.341, 6.458, 19.958], [5.082, 5.108, 21.826], [6.853, 3.692, 19.549], [8.583, 5.112, 21.829], [5.111, 7.665, 19.566], [0.203, 4.93, 14.93], [3.332, 2.341, 23.58], [-0.168, 7.593, 23.59], [3.334, 0.973, 22.109], [8.935, 2.965, 15.116], [6.833, 7.592, 23.585], [1.584, 5.112, 21.824], [-0.136, 3.808, 19.897], [6.877, 1.21, 19.922], [3.211, 1.235, 19.889], [5.107, 2.585, 19.428], [-0.165, 4.782, 23.639], [6.876, 6.503, 19.929], [5.082, 8.888, 23.216], [-0.168, 0.975, 22.11], [8.638, 4.77, 14.497], [6.831, 4.782, 23.641], [8.896, 3.974, 17.852], [-0.168, 10.036, 23.639], [8.58, 2.388, 21.629], [1.451, 3.994, 17.856], [3.332, 5.157, 18.183], [4.974, 6.628, 17.866], [4.862, 3.655, 14.518], [8.578, 2.672, 19.485], [8.555, 7.842, 19.481], [8.582, 8.888, 23.216], [8.584, 7.639, 21.632], [3.334, 7.592, 23.588], [5.082, 3.636, 23.215], [5.08, 2.387, 21.629], [-0.168, 2.342, 23.582], [1.571, 2.658, 19.532], [6.831, 10.033, 23.64], [3.533, 10.008, 16.324], [5.08, 7.635, 21.632], [6.648, 8.957, 19.268], [8.583, 3.637, 23.215], [1.582, 8.889, 23.219], [4.97, 3.905, 17.835], [8.817, 6.612, 17.932], [-0.167, 6.227, 22.116], [5.084, 10.358, 21.824], [3.334, 6.226, 22.114], [6.833, 2.341, 23.586], [-0.224, 10.424, 18.507], [6.833, 6.224, 22.114], [1.581, 7.639, 21.635], [1.583, 3.637, 23.212], [6.834, 0.975, 22.112], [3.332, 4.783, 23.639], [7.903, 4.002, 12.75], [8.296, 8.152, 15.685], [4.918, 1.161, 15.507], [0.516, 2.65, 16.026], [8.672, 1.268, 17.956], [8.552, 1.475, 13.271], [4.088, 7.796, 15.803], [3.636, 7.738, 13.402], [8.73, 9.248, 17.894], [4.846, 7.369, 11.323], [-0.219, 8.994, 19.91], [5.086, 1.073, 17.998], [6.895, 5.174, 17.859], [5.86, 0.872, 10.657], [6.036, 1.751, 13.108], [7.417, 5.665, 15.688], [1.581, 6.517, 18.044]]}, "run_times": ["melt and quench of 2 cells with the learned potential PET-MAD, 64 runs (161 atoms): 2,506 to 7,075 s each on 4 vCPUs (AMD EPYC, Intel Xeon).", "r²SCAN relaxation, 128 runs (161 atoms): 135 to 1,122 s each on 16 vCPUs (AMD EPYC, Intel Xeon).", "HSE06 single point, 4 runs (161 atoms): 545 to 1,214 s each on 16 vCPUs (AMD EPYC, Intel Xeon)."]}